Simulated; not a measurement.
{"formula": "Ba2MgGa7", "space_group": "P-4m2", "property": "Bader charges", "method": {"name": "r²SCAN, with Bader's analysis of the density", "program": "our DFT code", "known_error": "In our tests on over 100 crystals, our DFT code's and VASP's mean charges of an element differed by 0.01 e in the median, and by about 0.3 e at most, in perchlorates, where our DFT code's match a calculation with all the electrons."}, "notes": ["Sites are numbered by element in the order of the structure's list, and are given only where an element's atoms differ by 0.05 e or more.", "A Bader charge is not an oxidation state: in a salt it's usually smaller, and in an alloy it also counts how the atoms share the space.", "Our own script averages the atoms' charges, and gives any maximum of the density on a bond between two like atoms of a non-metal or metalloid to those atoms.", "Electrons between the atoms, as in an electride, count as an atom's unless the density has a maximum there."], "structure": {"cell": {"a": 4.553, "c": 11.084}, "sites": [["Ba", "2g", 0, 0.5, 0.2598], ["Mg", "1a", 0, 0, 0], ["Ga", "1b", 0.5, 0.5, 0], ["Ga", "1c", 0.5, 0.5, 0.5], ["Ga", "1d", 0, 0, 0.5], ["Ga", "2g", 0, 0.5, 0.6263], ["Ga", "2g", 0, 0.5, 0.8624]], "relaxed_in": "r²SCAN", "starting_structure": "a calculated one from the Alexandria database"}, "values": {"mean_charges_e": {"Ba": 1.19, "Mg": 1.43, "Ga": -0.54}, "charges_of_unlike_sites_e": {"Ga1": -0.44, "Ga2": -0.24, "Ga3": -0.22, "Ga4": -0.38, "Ga5": -1.07}, "mean_basin_volumes_Å3": {"Ba": 26.6, "Mg": 8.0, "Ga": 24.1}}, "ground_state": {"method": "r²SCAN", "program": "our DFT code", "energy_above_hull_meV_per_atom": 0, "magnetic_order": "none"}, "run_times": {"this_property": ["Our DFT code, r²SCAN single point with Bader charges (10 atoms, 384 k-points): 36 s on 4 vCPUs (AMD EPYC)."]}}